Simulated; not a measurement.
{"formula": "Ba2SrS3", "space_group": "P-3m1", "property": "lattice thermal conductivity", "of": {"temperature_K": 600}, "method": {"name": "the phonons' Boltzmann equation with three-phonon, four-phonon and isotope scattering, and wave-like tunnelling between branches, on forces from r²SCAN+rVV10", "program": "The DFT code, phono3py 4.13 and FourPhonon 1.3, with our own scripts for the force constants", "known_error": "In our test of r²SCAN near 300 K on 7 crystals with such strongly damped phonons, it was typically a factor of 1.4 from the measured value, and mostly too low."}, "notes": ["Ba and Sr are ordered here on sites with like surroundings, over which a real sample may mix them at random. The conductivity is the ordered model's. Scattering by disorder is left out, so the disordered alloy's may be several times lower, above all where it mixes unlike masses.", "The conductivity is a mean over directions, for the perfect lattice as it is at 0 K, whether or not that survives to this temperature.", "The force constants were fitted to the forces in 124 randomly displaced supercells, with Born charges found by perturbation theory with r²SCAN.", "The strongest bonds set the cubic forces' share, which says little of a loosely held atom.", "The carriers' medians are weighted by the heat that each mode carries, and that of the free path needn't be the product of the other two. These medians follow whichever modes still carry the heat, so more scattering can raise them.", "Branches are counted from the lowest at each wavevector.", "The phonons' mesh has 2,023 wavevectors, and a listed mode's share of the heat is that of all its equivalent wavevectors together. The modes nearest Γ also stand for the longer waves that the mesh misses, so their shares, and those of the lowest frequencies, depend on the mesh.", "Tunnelling between branches is in the conductivity, and is left out of the shares of the heat and of the medians.", "Wavevectors q are in the reciprocal axes of the conventional cell.", "The remaining notes are on the crystal's structure and ground state.", "The gap in r²SCAN+rVV10 is typically 20 to 30% too narrow, by our tests."], "caution": "Some of these results are doubtful; see the notes after them.", "values": {"conductivity_W_per_m_K": 2.4, "conductivity_by_axis_W_per_m_K": {"a": 2.4, "b": 2.4, "c": 2.5}, "isotopically_pure_conductivity_W_per_m_K": 2.4, "conductivity_in_100_nm_grains_W_per_m_K": 1.7, "conductivity_by_axis_within_one_100_nm_grain_W_per_m_K": {"a": 1.7, "b": 1.7, "c": 1.6}, "frequency_below_which_heat_is_carried_in_100_nm_grains_cm-1": {"50%": 57, "90%": 120}, "percent_of_heat_by_the_lowest_three_branches_in_100_nm_grains": 68, "lattice_thermal_diffusivity_mm2_per_s": 1.8, "isochoric_heat_capacity_MJ_per_m3_K": 1.33, "heat_carriers": {"median_free_path_nm": 28, "median_speed_km_per_s": 2.2, "median_lifetime_ps": 11, "percent_of_heat_capacity_that_carries_half_the_heat": 1.0}, "frequency_below_which_heat_is_carried_cm-1": {"50%": 42, "90%": 105}, "percent_of_heat_by_frequency_cm-1": {"0 to 20": 20, "20 to 40": 29, "40 to 60": 18, "60 to 80": 16, "80 to 100": 6, "100 to 120": 4, "120 to 140": 2, "over 140": 5}, "percent_of_heat_by_branch": {"1": 35, "2": 21, "3": 21, "4": 4, "5": 4, "6": 2, "7 to 18": 12}, "modes_that_carry_the_most_heat": [{"branch": 1, "at": "q = (1/17, 0, 1/7)", "equivalent_wavevectors": 6, "frequency_cm-1": 15, "speed_km_per_s": 2.2, "lifetime_ps": 190, "percent_of_heat": 4.1}, {"branch": 2, "at": "q = (1/17, 0, 1/7)", "equivalent_wavevectors": 6, "frequency_cm-1": 15, "speed_km_per_s": 2.2, "lifetime_ps": 160, "percent_of_heat": 3.7}, {"branch": 3, "at": "q = (0, 0, 1/7)", "equivalent_wavevectors": 2, "frequency_cm-1": 19, "speed_km_per_s": 4.3, "lifetime_ps": 110, "percent_of_heat": 3.5}, {"branch": 3, "at": "q = (1/17, 0, 0)", "equivalent_wavevectors": 6, "frequency_cm-1": 23, "speed_km_per_s": 4.7, "lifetime_ps": 25, "percent_of_heat": 3.0}, {"branch": 1, "at": "q = (1/17, 1/17, 0)", "equivalent_wavevectors": 6, "frequency_cm-1": 20, "speed_km_per_s": 2.2, "lifetime_ps": 140, "percent_of_heat": 2.8}, {"branch": 3, "at": "q = (0, 1/17, 1/7)", "equivalent_wavevectors": 6, "frequency_cm-1": 30, "speed_km_per_s": 4.4, "lifetime_ps": 22, "percent_of_heat": 1.9}, {"branch": 2, "at": "q = (1/17, 0, 0)", "equivalent_wavevectors": 6, "frequency_cm-1": 15, "speed_km_per_s": 3.1, "lifetime_ps": 32, "percent_of_heat": 1.7}, {"branch": 1, "at": "q = (0, 1/17, 1/7)", "equivalent_wavevectors": 6, "frequency_cm-1": 16, "speed_km_per_s": 2.8, "lifetime_ps": 48, "percent_of_heat": 1.7}], "heat_capacity_weighted_anharmonic_linewidth_percent_of_frequency": 4.5, "cubic_forces_at_classical_thermal_displacements_percent_of_harmonic": 26, "four_phonon_percent_of_heat_carrying_phonons_scattering": 11, "tunnelling_percent_of_conductivity": 6}, "structure": {"cell": {"a": 4.427, "c": 10.878}, "sites": [["Ba", "2d", "1/3", "2/3", 0.3271], ["Sr", "1a", 0, 0, 0], ["S", "1b", 0, 0, 0.5], ["S", "2d", "1/3", "2/3", 0.8457]], "relaxed_in": "r²SCAN+rVV10", "starting_structure": "a calculated one from the Open Quantum Materials Database"}, "ground_state": {"method": "r²SCAN+rVV10", "program": "dft", "energy_above_hull_meV_per_atom": 12, "magnetic_order": "none"}, "notes_on_the_results": {"notes": ["The conductivity would be 13% higher without four-phonon scattering, and unchanged in the relaxation-time approximation.", "Our own correction for the longest sound waves, which phono3py's mesh samples poorly, gives 9% of the conductivity.", "The grains' walls are taken to scatter every phonon. The conductivity in grains includes 0.14 W/(m K) of tunnelling, which was calculated again with the walls' scattering added to the modes' widths. The values by axis within one grain include tunnelling.", "Tunnelling isn't calculated again for the mean values without four-phonon scattering and with one isotope of each element, but is held at 0.13 W/(m K).", "By the fitted force constants, the lowest optical mode at Γ is 69 cm⁻¹, moving the atoms mostly perpendicular to c, with 96% of its kinetic energy on Ba; and the lowest mode of the waves that double the cell, at A, is 41 cm⁻¹, moving the atoms mostly perpendicular to c, with 87% of its kinetic energy on Ba and 13% on S. A mode can be low because its atoms are heavy, so these shares needn't show which atom is held most loosely.", "At 600 K its phonons are strongly damped. Heat then also shifts their frequencies, which is left out, and can change the value by a third or more.", "A separate calculation of its harmonic spectrum, by frozen waves, found no imaginary mode at its own wavevectors."]}, "run_times": {"this_property": ["Drawing of randomly displaced supercells: 1 s on 4 vCPUs (AMD EPYC).", "r²SCAN+rVV10 single point, 94 runs: from 6 s (24 atoms, 12 k-points) to 23 s (30 atoms, 36 k-points) on 16 vCPUs, summing to 15 min.", "r²SCAN+rVV10 single point, 34 runs: from 11 s (18 atoms, 16 k-points) to 19 s (18 atoms, 18 k-points) on 4 vCPUs, summing to 8.7 min.", "r²SCAN DFPT permittivity and Born charges with their ground state (6 atoms, 72 k-points, further k-points of its own for the field's response): 23 s on 4 vCPUs (AMD EPYC).", "phono3py and FourPhonon, phonon Boltzmann transport with three-phonon scattering and randomly sampled four-phonon processes, after a fit of force constants to given forces (6 atoms, 2,023 three-phonon q-points): 2.7 min on 16 vCPUs (AMD EPYC).", "Together these used 5.4 vCPU-hours."]}}